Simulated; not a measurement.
{"formula": "Sc2Pd3Al9", "space_group": "C2/c", "property": "magnetic ground state among collinear orders", "method": {"name": "r²SCAN", "program": "dft", "known_error": "On metals with no moment on V to Ni or in an f shell in our tests, it told rightly whether a magnet has a net moment or is an antiferromagnet in 4 of 7, gave moments to 7 of 18 that have no magnetic order, and made weak magnets' moments several times too large. Its competing phases and elements may have used any of our builds. Put on one zero, their energies agreed within 0.13 meV per atom in nine of ten, but about one magnetic run in fifty ended in another state."}, "notes": ["The moments are spins alone, and a site's is that within a sphere whose radius is about 0.4 of its atom's shortest bond.", "A label such as Pd1 counts that element's sites, in the structure's order.", "The polarisation is averaged over about 0.1 eV."], "caution": "Some of these results are doubtful; see the notes after them.", "structure": {"cell": {"a": 13.074, "b": 7.521, "c": 10.195, "beta": 115.21}, "sites": [["Sc", "8f", 0.1691, 0.0838, 0.25], ["Pd", "4c", 0.25, 0.25, 0], ["Pd", "8f", 0.086, 0.2417, 0.5004], ["Al", "4e", 0, 0.3679, 0.25], ["Al", "8f", 0.0574, 0.08, 0.9213], ["Al", "8f", 0.1053, 0.3133, 0.7482], ["Al", "8f", 0.106, 0.4141, 0.0646], ["Al", "8f", 0.2256, 0.4152, 0.4238]], "relaxed_in": "r²SCAN", "starting_structure": "a calculated one from the Alexandria database"}, "values": {"magnetic_order": "ferromagnetic", "kind_of_order_is_decided_in_this_method": true, "net_moment_μB_per_formula_unit": 0.94, "magnetisation_T": 0.048, "site_moments_μB": {"Sc": 0.23, "Pd1": 0.05, "Pd2": 0.05}, "spin_polarisation_at_fermi_level_percent": 52, "list_of_orders": [{"order": "parallel spins", "energy_meV_per_magnetic_atom": 0}, {"order": "no moments", "energy_meV_per_magnetic_atom": 11.7}]}, "ground_state": {"method": "r²SCAN", "program": "dft", "energy_above_hull_meV_per_atom": 13}, "notes_on_the_results": {"notes": ["By their coarse meshes of k-points, the list's energies can be several meV off.", "DFT often gives a metal weak moments that the real one lacks, so this one's may not be real.", "This is the lowest state found from nine collinear starts. The list's distances and energies, per Sc, are from rougher runs with fewer k-points, on the structure relaxed from parallel spins. With the two compared states relaxed and with the full k-points, the best other state lies 8.4 meV per Sc higher."]}}